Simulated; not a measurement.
{"formula": "InGaBi", "space_group": "P2_1/m", "property": "Bader charges", "method": {"name": "r²SCAN+rVV10, with Bader's analysis of the density", "program": "our DFT code", "known_error": "In our tests on over 100 crystals, our DFT code's and VASP's mean charges of an element differed by 0.01 e in the median, and by about 0.3 e at most, in perchlorates, where our DFT code's match a calculation with all the electrons."}, "notes": ["A Bader charge is not an oxidation state: in a salt it's usually smaller, and in an alloy it also counts how the atoms share the space.", "Our own script averages the atoms' charges, and gives any maximum of the density on a bond between two like atoms of a non-metal or metalloid to those atoms.", "Electrons between the atoms, as in an electride, count as an atom's unless the density has a maximum there.", "The values leave out spin–orbit coupling."], "structure": {"cell": {"a": 6.023, "b": 3.277, "c": 8.013, "beta": 103.59}, "sites": [["In", "2e", 0.149, 0.25, 0.3937], ["Ga", "2e", 0.8547, 0.25, 0.0609], ["Bi", "2e", 0.4743, 0.25, 0.7639]], "relaxed_in": "r²SCAN+rVV10", "starting_structure": "a calculated one from the Alexandria database"}, "values": {"mean_charges_e": {"In": 0.16, "Ga": 0.01, "Bi": -0.17}, "mean_basin_volumes_Å3": {"In": 25.4, "Ga": 20.4, "Bi": 31.0}}, "ground_state": {"method": "r²SCAN+rVV10", "program": "our DFT code", "energy_above_hull_meV_per_atom": 97, "magnetic_order": "none"}, "notes_on_the_results": {"notes": ["The remaining notes are on the crystal's structure and ground state.", "The crystal's relaxation began in space group P-1 with 6 atoms in the primitive cell, and ended within 0.03 Å of the higher symmetry of space group P2_1/m."]}, "run_times": {"this_property": ["Our DFT code, r²SCAN+rVV10 single point with Bader charges (6 atoms, 600 k-points): 8 s on 16 vCPUs (AMD EPYC)."]}}